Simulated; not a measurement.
{"formula": "CdSe", "space_group": "P6_3mc", "property": "surface energy and band edges", "of": {"face": "(2 1 -3 0)", "termination": "CdSe, with CdSe at 0.47 Å beneath it as cut"}, "method": {"name": "r²SCAN+rVV10 on a slab", "program": "dft", "known_error": "In our r²SCAN tests on ten faces, ionisation energies were 0.8 eV too low on average and up to 1.7 (MgO and ZnO), and seven faces' affinities 0.4 eV off on average and up to 1.2; the surface energy is untested."}, "notes": ["The cut breaks 7.5 Cd–Se (2.64 Å) bonds per nm², for the two new faces together.", "The slab is bare and stoichiometric. A learned potential (PET-OMat) chose its cut and starting positions, from which r²SCAN+rVV10 relaxed it, with its middle held. A reconstruction may have been missed."], "caution": "The crystal's structure or ground state is in some doubt; see the notes after the results.", "structure": {"cell": {"a": 4.317, "c": 7.041}, "sites": [["Cd", "2b", "1/3", "2/3", 0], ["Se", "2b", "1/3", "2/3", 0.3759]], "relaxed_in": "r²SCAN+rVV10", "starting_structure": "a measured one from the Crystallography Open Database", "slab": {"atoms": 48, "thickness_A": 17.0, "surface_cell": {"a": 7.04, "b": 11.42, "gamma": 90.0}}}, "values": {"surface_energy_J_per_m2": 0.44, "ionisation_energy_eV": 5.99, "electron_affinity_eV": 4.9, "gap_at_face_eV": 1.09, "tensile_surface_stress_averaged_over_directions_N_per_m": 0.2, "outer_atoms_move_out_from_slab_middle_A": {"Cd": -0.62, "Se": 0.16}}, "measured": ["The measured ionisation energy is 6.6 eV, from the photoemission threshold (quoted by Magnusson and Flodstrom, Physical Review B, 1987).", "A measured value depends on the face, and on how clean and flat the surface was.", "Measured on CdSe (hexagonal, P63mc): electron affinity 4.95 eV.", "Measured on CdSe (P63mc): electron affinity 4.95 eV (approximate value).", "Measured on CdSe (wurtzite, P63mc): ionisation energy 6.5 eV.", "Measured on CdSe (P63mc): ionisation energy 6.62 eV (photoemission).", "Measured on CdSe (wurtzite, P63mc): ionisation energy 6.62 eV (photothreshold)."], "ground_state": {"method": "r²SCAN+rVV10", "program": "dft", "energy_above_hull_meV_per_atom": 0, "magnetic_order": "none"}, "notes_on_the_results": {"notes": ["A calculation of the band edges in HSE06 failed.", "The remaining notes are on the crystal's structure and ground state.", "At its size, the gap in r²SCAN+rVV10 is typically 20 to 40% too narrow, by our tests, and can be under half the real one."]}, "run_times": {"this_property": ["The learned potential PET-OMat, first guess at the structure, which DFT may not use (4 atoms): 8 s on 4 vCPUs (AMD EPYC).", "The learned potential PET-OMat, screening and relaxations of candidate slabs, 3 runs (at most 128 atoms): from 22 s (1 face) to 95 s (12 faces) on 16 vCPUs (Intel Xeon), summing to 2.5 min.", "r²SCAN+rVV10 relaxation in a fixed cell, 6 runs (cell with vacuum): from 69 s (16 atoms, 12 k-points, 4 steps) to 8.2 min (48 atoms, 6 k-points, 4 steps) on 16 vCPUs (AMD EPYC), summing to 21 min.", "r²SCAN+rVV10 single point, 9 runs: from 7 s (4 atoms, 108 k-points) to 2.3 min (32 atoms, 4 k-points, cell with vacuum) on 4 vCPUs (AMD EPYC), summing to 8.9 min.", "r²SCAN+rVV10 single point, 3 runs (cell with vacuum): from 84 s (32 atoms, 6 k-points) to 3.2 min (48 atoms, 6 k-points) on 16 vCPUs (AMD EPYC), summing to 6.1 min.", "r²SCAN+rVV10 single point with band energies, 3 runs (cell with vacuum): from 56 s (24 atoms, 15 k-points, bands at 26 k-points) to 11 min (48 atoms, 6 k-points, bands at 14 k-points) on 16 vCPUs (AMD EPYC), summing to 14 min.", "r²SCAN+rVV10 single point with band energies, 2 runs (4 atoms, bands at 1 k-point): 4 s (75 k-points) and 6 s (196 k-points) on 4 vCPUs (AMD EPYC).", "HSE06 single point, 3 runs: from 15 s (4 atoms, 196 k-points) to 9.6 min (28 atoms, 4 k-points, cell with vacuum) on 16 vCPUs, summing to 12 min.", "HSE06 single point, unfinished (32 atoms, 4 k-points, cell with vacuum): 5.0 h on 16 vCPUs (AMD EPYC).", "Together these used 95 vCPU-hours.", "These runs were for 3 cuts of its faces together."]}}